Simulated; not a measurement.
{"formula": "LaTiO2N", "space_group": "Imma", "property": "elastic stiffness", "method": {"name": "r²SCAN, from the stresses under small strains with the atoms relaxed, at 0 K", "program": "dft", "known_error": "In our tests of r²SCAN on semiconductors and insulators without moments, the bulk modulus was typically 6% from the measured one (167 crystals), and the shear modulus 4%, mostly too high (57)."}, "notes": ["The remaining notes are on the crystal's structure and ground state.", "The gap in r²SCAN is typically 20 to 30% too narrow, by our tests."], "caution": "Some of these results are doubtful; see the notes after them.", "values": {"bulk_modulus_GPa": null, "shear_modulus_GPa": null, "young_modulus_GPa": null, "poisson_ratio": null, "elastically_stable": null, "elastic_constants_GPa": null, "density_g_per_cm3": 6.32}, "structure": {"cell": {"a": 5.519, "b": 7.952, "c": 5.571}, "sites": [["La", "4e", 0, 0.25, 0.4988], ["Ti", "4a", 0, 0, 0], ["O", "8g", 0.25, 0.0335, 0.25], ["N", "4e", 0, 0.25, 0.9359]], "relaxed_in": "r²SCAN", "starting_structure": "a calculated one from the Materials Project"}, "ground_state": {"method": "r²SCAN", "program": "dft", "energy_above_hull_meV_per_atom": 51, "magnetic_order": "none"}, "notes_on_the_results": {"notes": ["A strain of about 1% moves atoms by up to 0.50 Å, and that cell ends about 21 meV per atom below the relaxed crystal. So the crystal is unstable, or only a small barrier keeps it from a lower structure, and there are no reliable elastic constants. Atoms of the site O move furthest, one of them roughly along [1−1−1], under the strain ε₃ = −1%, ε₆ = +1.5% (x along a and y in the plane of a and b).", "A linear fit to the stresses all the same gives, in GPa, C₁₁ = 363, C₁₂ = 125, C₁₃ = 114, C₂₂ = 340, C₂₃ = 148, C₃₃ = 318, C₄₄ = 126, C₅₅ = 91.1, C₆₆ = 115 (atoms relaxed under strains of about 1%, x along a and y in the plane of a and b). Hill's mean of those gives a bulk modulus of 199 GPa and a shear modulus of 107 GPa. These numbers may be far off, and don't count as results.", "That fit includes the lower structure's stress, so its numbers aren't this crystal's.", "The remaining notes are on the crystal's structure and ground state.", "The crystal lies 51 meV per atom above another structure of this formula, one from the Materials Project in space group I2_12_12_1."]}, "run_times": {"this_property": ["r²SCAN relaxation in a fixed cell for the elastic constants, 6 runs (10 atoms, 144 k-points): from 12 s (4 steps) to 20 s (8 steps) on 16 vCPUs (Intel Xeon), summing to 1.7 min."]}}